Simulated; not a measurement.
{"formula": "Y4Au9Al13", "space_group": "P-6m2", "property": "optical response and colour of a metal", "method": {"name": "r²SCAN", "program": "dft", "known_error": "In our tests on 21 metals, its reflectance near 633 nm missed the measured one by 4 percentage points in the median, but by 19 to 28 in copper, TiN and AuAl₂, and in an earlier test by 38 in VN."}, "notes": ["The spectrum is that of independent particles, without local fields or spin–orbit coupling. The free electrons' damping isn't calculated, but taken as 0.1 eV. The transitions between bands are smeared by 0.1 eV, and their lifetimes, which would smooth peaks and dips, are left out.", "A reflectance is a flat surface's at normal incidence, and the colour is that of its mirror reflection in daylight. They and ε are means over polarisations. The film is free-standing and has that mean ε, and the sunlight is AM1.5G. The sphere is far smaller than the wavelength, and a value for a range is a mean over photon energy. The dip is the lowest clear local minimum from 390 to 750 nm, and its place is only rough.", "r²SCAN puts the filled d bands of Au too high, so any transitions from them begin too low, in a true metal by some tenths of an eV.", "The lowest plasmon is taken as the first energy at which ε₁ rises through zero with an ε₂ under 2, or under 5 if that zero is sharp. The strongest peak of energy loss can lie far higher. Over 8 eV ε₁ often grazes zero, so the plasmon can be many eV wide, and another zero could have counted. Its energy hasn't been tested against measurement."], "structure": {"cell": {"a": 11.652, "c": 4.122}, "sites": [["Y", "1a", 0, 0, 0], ["Y", "3k", 0.4616, 0.5384, 0.5], ["Au", "3j", 0.2113, 0.7887, 0], ["Au", "3j", 0.5788, 0.4212, 0], ["Au", "3k", 0.88, 0.12, 0.5], ["Al", "1c", "1/3", "2/3", 0], ["Al", "3k", 0.1347, 0.8653, 0.5], ["Al", "3k", 0.7514, 0.2486, 0.5], ["Al", "6l", 0.322, 0.0398, 0]], "relaxed_in": "r²SCAN", "starting_structure": "a guess, made by putting other elements into another crystal's structure, and relaxing or resizing it with learned potentials"}, "values": {"unscreened_plasma_energy_of_free_electrons_eV": 3.79, "least_unscreened_plasma_energy_over_polarisations_eV": 3.08, "polarisation_of_plasmon_and_onset": "along c", "lowest_plasmon_eV": 14.68, "interband_onset_eV": null, "reflectance_percent": {"450 nm": 51, "550 nm": 48, "633 nm": 52, "650 nm": 53}, "permittivity_at_633_nm": {"ε1": -2.4, "ε2": 14}, "dip_in_reflectance": {"wavelength_nm": 530, "reflectance_percent": 48}, "interband_ε2": {"0.5 eV": 84, "0.75 eV": 62, "1 eV": 45, "1.25 eV": 29, "1.5 eV": 21, "2 eV": 14, "3 eV": 16, "5 eV": 6.4}, "plasmonic_quality_−ε1/ε2_at_633_nm": 0.17, "colour_CIELAB": {"L*": 76, "a*": 3, "b*": -2, "C*": 3}, "sunlight_absorbed_by_an_opaque_piece_percent": 38, "daylight_through_a_10_nm_film_percent": 29, "width_of_hyperbolic_range_eV": 0.0, "absorption_of_a_small_sphere_in_water_um2_per_um3": {"400 to 700 nm": 16, "700 to 1350 nm": 5.3}, "mean_interband_ε2_from_800_to_2500_nm": 46}, "ground_state": {"method": "r²SCAN", "program": "dft", "energy_above_hull_meV_per_atom": 0, "magnetic_order": "none"}, "notes_on_the_results": {"notes": ["The free electrons' plasma energy is 3.79 eV (3.1 across c and 4.9 along c). The plasmon is given for light polarised along c, where the crystal conducts best. That polarisation's ε₁ first rises through zero at 2.15 eV, but with an ε₂ of 11 that is too damped to count as a plasmon. The lowest zero that is sharp, or has little loss, is the plasmon at 14.68 eV.", "For light polarised along c, the ε₂ of the transitions between bands is already over 1 at 0.3 eV, the lowest energy that is looked at, so no onset is given. A clear window, in which it stays under 1 just above the plasmon, is looked for only where the plasmon lies under 5 eV.", "At 633 nm, depending on the polarisation, it reflects 53% across c and 49% along c, a contrast of 4 points.", "The absorption of a small sphere of it in water has no strong, clear peak between 0.5 and 5 eV, but rises to 82 μm² per μm³ by 5 eV. The sphere's plasmon needs ε₁ near −3.5 and a small ε₂.", "From 2.56 eV to 3.12 eV, ε₁ is negative for one polarisation and positive for another, and that is the widest of several such stretches. But to count as hyperbolic it has to be larger in size than ε₂ in both, and no such range is 0.05 eV wide. Within that stretch it comes nearest at 3.01 eV, where ε is −2.1 + 16i across c and 2.1 + 16i along c."]}, "run_times": {"this_property": ["r²SCAN single point with independent-particle optics (26 atoms, 176 k-points, 292 bands, k·p interpolation between the k-points): 75 s on 16 vCPUs (AMD EPYC)."]}}